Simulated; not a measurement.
{"material": "amorphous Sb₁₈Ge₁₄Te₅₁Se₁₇", "nominal_atomic_percent": {"Ge": 14.0, "Sb": 18.0, "Se": 17.0, "Te": 51.0}, "how_its_cells_were_made": "A learned potential (a NEP) cooled 6 melts of about 100 atoms (starting temperature 1200 K) at 0.7 K/ps, under 0.3 GPa, and another, PET-MAD, annealed them. VASP, in r²SCAN+rVV10 without spin, then relaxed each glass's atoms and volume at 0 K. The melts were cooled under a load, which was chosen to bring six trial glasses near their measured densities. So fast a quench leaves more disorder than a real glass has, and the composition may really crystallise or unmix.", "cell": "Number 3 of 6. One cell's values scatter about the glass's.", "atoms_in_the_cell": {"Ge": 14, "Sb": 18, "Se": 17, "Te": 51}, "structure": {"method": "A learned potential's quench, last relaxed in r²SCAN+rVV10 by our DFT code.", "cubic_cell_side_angstrom": 15.042, "positions_angstrom": {"Ge": [[2.31, 4.47, 12.01], [0.67, 7.23, 10.23], [12.27, 5.38, 2.25], [1.1, 8.38, 4.27], [1.72, 3.62, 9.74], [10.42, 7.66, 5.13], [9.15, 6.03, 10.89], [7.52, 12.44, 1.44], [1.48, 0.96, 5.45], [10.74, 5.8, 14.21], [2.94, 6.57, 7.08], [13.29, 9.64, 6.65], [4.46, 13.53, 5.3], [12.95, 0.76, 6.26]], "Sb": [[11.86, 13.3, 14.56], [8.19, 5.32, 7.19], [10.28, 14.57, 8.31], [10.14, 2.41, 9.65], [12.77, 1.08, 2.43], [6.54, 4.51, 0.4], [6.01, 3.39, 9.93], [0.02, 5.43, 14.91], [4.33, 1.65, 13.86], [10.32, 10.43, 10.9], [8.08, 10.14, 4.38], [8.29, 9.76, 14.14], [2.4, 14.47, 8.72], [2.9, 4.4, 2.99], [3.53, 15.02, 2.22], [1.69, 9.09, 0.93], [10.26, 13.91, 4.36], [0.37, 11.72, 13.14]], "Se": [[3.16, 12.78, 3.47], [0.86, 14.02, 6.62], [1.64, 6.74, 12.37], [12.79, 11.72, 7.77], [10.92, 10.08, 13.36], [4.76, 2.97, 1.82], [14.66, 8.11, 2.49], [1.22, 6.27, 5.42], [12.88, 15.01, 8.5], [8.74, 7.78, 3.46], [7.71, 12.39, 14.17], [14.34, 4.22, 2.09], [11.95, 9.44, 4.67], [0.97, 1.37, 10.0], [14.57, 9.32, 13.26], [13.02, 7.85, 8.1], [3.05, 9.16, 3.17]], "Te": [[7.61, 9.82, 11.4], [10.21, 13.37, 11.08], [9.78, 11.51, 2.54], [4.82, 4.53, 12.66], [0.53, 10.42, 5.72], [10.3, 0.02, 1.67], [5.35, 5.26, 4.21], [10.52, 1.54, 5.77], [9.24, 8.09, 7.39], [3.13, 14.05, 14.7], [13.77, 0.29, 14.94], [7.05, 13.59, 4.93], [2.68, 8.33, 8.95], [4.08, 1.06, 5.86], [4.36, 0.6, 11.16], [6.76, 14.82, 2.26], [3.53, 4.05, 7.87], [6.05, 10.55, 2.43], [6.41, 11.36, 8.01], [10.62, 3.62, 0.73], [6.95, 14.07, 8.58], [10.72, 4.89, 8.45], [7.02, 1.19, 14.48], [0.95, 1.09, 2.93], [6.71, 6.21, 9.45], [2.82, 11.35, 11.8], [0.94, 12.28, 9.75], [8.59, 4.31, 2.43], [5.74, 7.08, 1.47], [12.31, 5.34, 12.12], [13.05, 11.4, 1.36], [5.35, 8.36, 13.98], [3.84, 11.76, 7.14], [10.37, 11.98, 6.98], [2.7, 6.08, 0.7], [0.7, 11.99, 1.01], [0.83, 3.03, 13.61], [12.26, 2.64, 11.65], [11.64, 5.32, 4.8], [4.12, 10.79, 14.67], [5.09, 7.46, 5.88], [14.67, 2.72, 6.12], [8.35, 6.54, 13.58], [8.44, 3.44, 11.64], [14.8, 5.15, 8.98], [12.97, 13.16, 11.79], [6.92, 14.52, 11.3], [11.9, 7.51, 0.76], [7.4, 2.35, 7.66], [13.2, 13.89, 4.31], [13.76, 8.91, 10.63]]}}, "density": {"method": "The volume that VASP's r²SCAN+rVV10 gave after the learned potential's quench.", "known_error": "It was about 4% under the measured density in 32 chalcogenide glasses and films.", "g_per_cm3": 5.4}, "thermal_conductivity": {"method": "Calculated by the harmonic theory of Allen and Feldman, in r²SCAN+rVV10 without spin, by our plane-wave PAW DFT code. That relaxed the cell's atoms again at its volume, to 0.003 eV/Å, and found its force constants by perturbation theory, at 300 eV and Γ. They were interpolated to 4×4×4 wavevectors, with the long-ranged forces of the Born charges. A mode's diffusivity sums its couplings to the others by the heat flux, and we gave that sum's delta function a Gaussian's standard deviation of 0.29 meV, which is four spacings of the lower half of the modes. The modes have Bose–Einstein statistics, and the structure is frozen at every temperature. Anharmonicity, the long free paths of sound waves, any electrons' heat and a film's interfaces are left out.", "known_error": "It usually reads low, and it failed its check on changes. For about 35 chalcogenide glasses and films at room temperature, it gave a median of about 0.75 of the measured value, and 0.6 to 1.15 for eight in ten. Most bulk selenides read about 0.7, as did Ge₂Sb₂Te₅, the best-measured film, while one laboratory's films and two Te-rich glasses mostly read high. It followed the changes among bulk Ge–Ga–Se glasses, but among like tellurides it did worse than assuming none. Other temperatures are unchecked, and many such glasses soften or crystallise below 600 K.", "cautions": ["Some of these results are doubtful; see the notes after them."], "at_300_k_w_per_m_k": 0.138, "along_x_y_and_z_at_300_k_w_per_m_k": [0.138, 0.119, 0.157], "by_temperature_w_per_m_k": {"100 K": 0.129, "150 K": 0.134, "200 K": 0.136, "250 K": 0.137, "300 K": 0.138, "400 K": 0.138, "500 K": 0.139, "600 K": 0.139}, "notes_on_the_results": {"cautions": ["In this cell, some interpolated modes away from Γ are imaginary, and are left out."]}}, "dielectric_response": {"method": "Perturbation theory in r²SCAN+rVV10 by our DFT code, on one shifted k-point, with the ions' part from the harmonic modes at Γ. One soft mode can dominate that part in a cell.", "known_error": "These weren't checked against measurements, and defect levels in a quenched cell's gap can inflate them. In 99 chalcogenide cells the electronic constant was a median 6% above that of a method in VASP, and the static one 9%. In this cell, the program warned that the k-points may be too few for this response.", "electronic_dielectric_constant": 14.3, "static_dielectric_constant": 28.1, "mean_born_charges_e": {"Ge": 2.42, "Sb": 3.19, "Se": -2.09, "Te": -1.1}}, "run_times": ["r²SCAN+rVV10 relaxation, perturbation theory with a field and Allen–Feldman sums in our DFT code (100 atoms): 3,154 s on 16 vCPUs (AMD EPYC)."]}